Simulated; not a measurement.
{"formula": "Y8GeAs3Te3", "space_group": "R-3m", "property": "orbital make-up of the electronic states", "method": {"name": "r²SCAN+rVV10, with Löwdin's projections of the states", "program": "our DFT code", "known_error": "In our tests on 61 crystals, our DFT code and VASP agreed within 0.05 eV on a centre and 1 point on a share nine times in ten, but another choice of orbitals often changes a share by 10 to 60% of itself, and typically moves a centre by 0.1 eV, or by 0.3 for an early metal's d and 0.7 for a metal's p."}, "notes": ["Our DFT code projects the states on free atoms' orbitals, made orthogonal by Löwdin's method, and our own script averages over energy, so counts and shares are approximate.", "A shell's centre is the mean energy of the middle 80% of its filled states, over all its element's atoms, and its marks are the means around their 10% and 90% points. Its count includes its share of the bonds, so a formally empty shell has one too.", "Energies are from the Fermi level, and states are counted down to −17 eV. A shell may have gaps between its marks, so its centre is a mean and needn't be a level. Weight in a distant band can pull a mark far out, and the centre too.", "Densities of states are of both spins, and are converged to about 5%, except beside narrow peaks and in dips. Those at the Fermi level are averaged over about 0.1 eV, so beside a steep edge they take in its tail.", "The rest of the states lies in shells that aren't named, such as most elements' outer s, or in no orbital, as between the atoms. Most metals' empty p shells aren't projected on, so their neighbours' counts and shares take in part of that weight.", "The d shell of Y is wide enough to take in part of the neighbours' states, so its weight in the filled states and at the Fermi level can be too high.", "These states are calculated without spin–orbit coupling, which would split Te 5p."], "values": {"filled_shells": {"Y 4d": {"electrons_per_atom": 2.0, "centre_eV": null, "lower_mark_eV": null, "upper_mark_eV": -0.4}, "Ge 4s": {"electrons_per_atom": 1.4, "centre_eV": -8.35, "lower_mark_eV": -8.4, "upper_mark_eV": -7.1}, "Ge 4p": {"electrons_per_atom": 3.3, "centre_eV": -1.87, "lower_mark_eV": -3.6, "upper_mark_eV": -1.5}, "As 4s": {"electrons_per_atom": 1.5, "centre_eV": -11.32, "lower_mark_eV": -11.5, "upper_mark_eV": -10.9}, "As 4p": {"electrons_per_atom": 3.9, "centre_eV": -3.24, "lower_mark_eV": -4.5, "upper_mark_eV": -2.4}, "Te 5s": {"electrons_per_atom": 1.6, "centre_eV": -12.48, "lower_mark_eV": -12.8, "upper_mark_eV": -11.9}, "Te 5p": {"electrons_per_atom": 4.5, "centre_eV": -4.13, "lower_mark_eV": -5.2, "upper_mark_eV": -2.7}}, "states_at_the_fermi_level_per_eV_per_atom": 0.41, "mean_states_per_eV_per_atom_in_ranges_from_the_fermi_level": {"−1.5 to 0 eV": 0.23, "−0.3 to 0 eV": 0.33, "0 to 0.3 eV": 0.44, "0 to 1.5 eV": 0.54}, "shares_at_the_fermi_level_percent": {"Y 4d": 87, "Te 5p": 4, "As 4p": 3, "Ge 4p": 1, "the rest": 5}, "states_at_the_fermi_level_per_eV_per_atom_of_its_element": {"Y 4d": 0.67, "Ge 4s": 0.004, "Ge 4p": 0.039, "As 4s": 0.003, "As 4p": 0.062, "Te 5s": 0.003, "Te 5p": 0.074}}, "structure": {"cell": {"a": 8.328, "c": 20.901}, "sites": [["Y", "6c", 0, 0, 0.2607], ["Y", "18h", 0.1663, 0.8337, 0.5922], ["Ge", "3a", 0, 0, 0], ["As", "9e", 0.5, 0, 0], ["Te", "9d", 0.5, 0, 0.5]], "relaxed_in": "r²SCAN+rVV10", "starting_structure": "a calculated one from the Alexandria database"}, "ground_state": {"method": "r²SCAN+rVV10", "program": "our DFT code", "energy_above_hull_meV_per_atom": 69, "magnetic_order": "none"}, "notes_on_the_results": {"notes": ["Part of Y 4d lies far down, among the s bands, which pull its lower mark down to −8.4 eV, and can pull its centre too, which comes out at −2.86 eV, so neither is given as a value.", "Within 1.5 eV of the Fermi level the density of states, per eV and atom and averaged over about 0.1 eV, is highest (0.88) at the upper end of that range. Unaveraged, it is under 0.002, as in a gap or a very light band, from about −1.43 to −1.08 eV."]}, "run_times": {"this_property": ["Our DFT code, r²SCAN+rVV10 single point with density of states (15 atoms, 5×5×5 k-mesh, 10×10×10 k-mesh for the density of states): 87 s on 16 vCPUs (Intel Xeon)."]}}